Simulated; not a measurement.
{"material": "amorphous Hf₆₈Al₂₀Zr₁₂ oxynitride with 28% N", "nominal_atomic_percent": {"Al": 7.5, "Hf": 25.5, "N": 17.5, "O": 45.0, "Zr": 4.5}, "how_its_cells_were_made": "The learned potential PET-MAD-S 1.6 cooled 6 melts of about 100 atoms (starting temperature 4200 to 4500 K) at 93 to 99 K/ps, with its pressure corrected to DFT's, to 45% of their starting temperature, and then to 300 K in a few ps. VASP, in r²SCAN+rVV10 without spin, then relaxed each glass's atoms and volume at 0 K. Springs kept the hot anions from pairing. So fast a quench leaves more disorder than a real glass has, and the composition may really crystallise or unmix.", "cell": "Number 4 of 6. One cell's values scatter about the glass's.", "atoms_in_the_cell": {"Al": 8, "Hf": 26, "N": 18, "O": 45, "Zr": 4}, "structure": {"method": "A learned potential's quench, last relaxed in r²SCAN+rVV10 by our DFT code.", "cubic_cell_side_angstrom": 10.615, "positions_angstrom": {"Al": [[0.35, 4.49, 0.74], [6.79, 5.72, 4.26], [6.34, 3.03, 2.66], [5.12, 2.86, 10.47], [1.47, 5.97, 3.26], [8.96, 3.79, 5.57], [3.55, 4.64, 1.73], [2.1, 3.54, 9.73]], "Hf": [[6.83, 3.81, 7.94], [0.19, 2.13, 8.2], [4.2, 6.63, 4.95], [8.85, 0.33, 1.83], [5.8, 7.1, 1.34], [3.72, 1.36, 8.22], [0.62, 2.49, 3.06], [6.18, 1.3, 5.93], [1.42, 9.21, 3.27], [1.36, 0.14, 0.17], [3.67, 0.53, 2.33], [2.68, 7.81, 0.39], [0.97, 8.84, 8.13], [4.42, 8.8, 8.69], [9.1, 4.89, 2.97], [1.75, 1.14, 5.5], [8.61, 10.44, 8.46], [1.39, 4.48, 6.06], [9.44, 10.33, 5.36], [3.72, 5.57, 8.21], [6.74, 8.81, 6.62], [7.36, 6.85, 9.01], [4.16, 3.38, 5.43], [6.81, 9.18, 3.4], [10.01, 7.77, 0.83], [3.79, 9.61, 5.62]], "N": [[0.08, 3.54, 9.75], [5.85, 7.22, 3.56], [4.86, 8.46, 0.07], [8.48, 5.54, 4.96], [2.99, 7.34, 8.86], [6.82, 8.99, 8.78], [7.54, 8.82, 1.49], [9.61, 3.12, 4.01], [7.69, 0.16, 6.64], [4.76, 7.88, 6.54], [3.3, 5.17, 6.24], [2.69, 9.65, 1.44], [5.17, 2.73, 7.22], [2.03, 3.05, 4.62], [9.75, 9.16, 7.17], [0.93, 8.7, 10.21], [8.18, 0.4, 10.49], [2.84, 10.57, 4.01]], "O": [[5.59, 10.47, 2.17], [8.04, 8.56, 4.97], [2.07, 9.93, 6.68], [0.09, 0.22, 8.99], [10.21, 3.95, 6.91], [5.78, 5.52, 8.26], [2.85, 8.04, 4.45], [2.18, 4.15, 0.75], [9.16, 4.3, 1.02], [8.76, 2.02, 8.52], [2.06, 2.42, 7.2], [0.35, 6.84, 7.36], [9.54, 6.77, 2.47], [7.51, 2.1, 1.74], [10.23, 1.7, 1.26], [7.01, 4.65, 2.83], [4.94, 10.43, 7.42], [8.4, 5.01, 8.56], [6.71, 3.22, 9.87], [8.16, 0.14, 3.71], [10.48, 9.66, 1.75], [3.91, 3.68, 9.44], [2.04, 1.78, 9.55], [5.48, 4.92, 5.05], [4.01, 6.16, 0.99], [5.55, 2.36, 4.12], [7.55, 2.96, 6.2], [10.48, 1.18, 6.37], [3.14, 5.33, 3.33], [2.92, 10.11, 9.13], [0.38, 0.59, 3.94], [10.59, 8.7, 4.63], [0.51, 6.11, 0.07], [4.84, 3.34, 1.58], [3.82, 1.23, 5.89], [1.8, 4.77, 8.38], [7.79, 7.13, 7.02], [1.48, 7.38, 2.17], [9.2, 7.29, 9.63], [6.89, 6.1, 0.19], [0.59, 4.59, 2.51], [2.13, 1.6, 1.69], [0.69, 5.92, 4.83], [4.89, 1.15, 10.09], [5.7, 10.04, 4.97]], "Zr": [[10.34, 5.54, 8.82], [9.58, 7.24, 5.76], [8.64, 2.65, 10.53], [6.35, 10.05, 0.21]]}}, "density": {"method": "The volume that VASP's r²SCAN+rVV10 gave after the learned potential's quench.", "known_error": "It was 4% from the measured density (root mean square) in 45 oxide glasses and dense films.", "g_per_cm3": 8.6}, "thermal_conductivity": {"method": "Calculated by the harmonic theory of Allen and Feldman, in r²SCAN+rVV10 without spin, by our plane-wave PAW DFT code. That relaxed the cell's atoms again at its volume, to 0.003 eV/Å, and found its force constants by perturbation theory, at 500 eV and Γ. They were interpolated to 4×4×4 wavevectors, with the long-ranged forces of the Born charges. A mode's diffusivity sums its couplings to the others by the heat flux, and we gave that sum's delta function a Gaussian's standard deviation of 1.2 meV, which is four spacings of the lower half of the modes. The modes have Bose–Einstein statistics, and the structure is frozen at every temperature. Anharmonicity, the long free paths of sound waves, any electrons' heat and a film's interfaces are left out.", "known_error": "It usually reads low, and it failed its check on films. For about 55 bulk oxide glasses at room temperature, it gave a median 0.8 of the measured value, and 0.65 to 1.1 for eight in ten. About a quarter of those were measured as diffusivities, which we multiplied by our own heat capacities. For 19 oxide and nitride films the median was 0.8 too, but that range was 0.5 to 1.6, and it predicted the changes between one laboratory's films no better than assuming none. In–Zn and In–Ga–Zn oxides read 0.45 to 0.75, and no oxide of Hf or Zr could be checked. Other temperatures are nearly unchecked, and the cold values can be much lower still, as Si₃N₄'s was at 100 K.", "at_300_k_w_per_m_k": 0.87, "along_x_y_and_z_at_300_k_w_per_m_k": [0.884, 0.813, 0.912], "by_temperature_w_per_m_k": {"100 K": 0.397, "150 K": 0.564, "200 K": 0.697, "250 K": 0.797, "300 K": 0.87, "400 K": 0.963, "500 K": 1.02, "600 K": 1.05}}, "dielectric_response": {"method": "Perturbation theory in r²SCAN+rVV10 by our DFT code, on a shifted 2×2×2 mesh, with the ions' part from the harmonic modes at Γ. One soft mode can dominate that part in a cell.", "known_error": "These weren't themselves checked against measurements. In 356 oxide cells both constants were a median 2% above those of a method in VASP, whose static constant erred by about 25% against measured oxides. That one was 1.6 to 1.8 times too high for five of nine films with much La or Zr, and only 0.4 to 0.6 of the four highest measured constants, those of Nb₂O₅, SrTa₂O₆, LaLuO₃ and a bismuth borate.", "electronic_dielectric_constant": 5.21, "static_dielectric_constant": 24.2, "mean_born_charges_e": {"Al": 3.02, "Hf": 4.85, "N": -3.16, "O": -2.52, "Zr": 5.01}}, "run_times": ["r²SCAN+rVV10 relaxation, perturbation theory with a field and Allen–Feldman sums in our DFT code (101 atoms): 770 s on 16 vCPUs (AMD EPYC)."]}